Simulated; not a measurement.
{"formula": "Li2MgHgI6", "space_group": "R3", "property": "electric field gradients and quadrupole couplings", "method": {"name": "r²SCAN+rVV10", "program": "dft", "known_error": "These runs use's own PAW data, which differ from the ground state's."}, "notes": ["The gradients are for atoms at rest. Vzz is the tensor's principal value of largest size. A coupling is the size of eQVzz/h, for the isotope's tabulated quadrupole moment Q (Stone, IAEA, INDC(NDS)-0833, 2021). A site's number counts its element's sites in the structure's order.", "Spin–orbit coupling is left out, which can move the gradients at and beside Hg and I. In our tests it moved some heavy elements' by next to nothing, and Bi's in Bi₂Se₃ by over half.", "We haven't compared a gradient at Hg with measurement, so the known error doesn't cover it.", "The remaining notes are on the crystal's structure and ground state.", "The gap of a halide in r²SCAN+rVV10 is typically 25 to 35% too narrow, by our tests.", "With spin–orbit coupling a gap in r²SCAN+rVV10 is usually too narrow, so it needn't be nearer the real one than the gap without."], "caution": "The crystal's structure or ground state is in some doubt; see the notes after the results.", "values": {"sites": {"Li1": {"Vzz_1e21_V_per_m2": 0.033, "asymmetry": 0.0, "isotope": "7Li", "quadrupole_coupling_size_MHz": 0.032, "highest_NQR_line_MHz": 0.016}, "Li2": {"Vzz_1e21_V_per_m2": 0.043, "asymmetry": 0.0, "isotope": "7Li", "quadrupole_coupling_size_MHz": 0.042, "highest_NQR_line_MHz": 0.021}, "Mg": {"Vzz_1e21_V_per_m2": 0.53, "asymmetry": 0.0, "isotope": "25Mg", "quadrupole_coupling_size_MHz": 2.53, "highest_NQR_line_MHz": 0.759}, "Hg": {"Vzz_1e21_V_per_m2": 48.1, "asymmetry": 0.0, "Vzz_axis": "along c", "isotope": "201Hg", "quadrupole_coupling_size_MHz": 450, "highest_NQR_line_MHz": 225}, "I1": {"Vzz_1e21_V_per_m2": 17.0, "asymmetry": 0.75, "isotope": "127I", "quadrupole_coupling_size_MHz": 283, "highest_NQR_line_MHz": 78.1}, "I2": {"Vzz_1e21_V_per_m2": 50.1, "asymmetry": 0.13, "isotope": "127I", "quadrupole_coupling_size_MHz": 834, "highest_NQR_line_MHz": 249}}}, "structure": {"cell": {"a": 7.457, "c": 20.516}, "sites": [["Li", "3a", 0, 0, 0], ["Li", "3a", 0, 0, 0.4567], ["Mg", "3a", 0, 0, 0.6677], ["Hg", "3a", 0, 0, 0.2445], ["I", "9b", -0.0019, 0.6606, 0.3993], ["I", "9b", 0.0114, 0.3728, 0.2341]], "relaxed_in": "r²SCAN+rVV10", "starting_structure": "a calculated one from the Alexandria database"}, "ground_state": {"method": "r²SCAN+rVV10", "program": "dft", "energy_above_hull_meV_per_atom": 35, "magnetic_order": "none"}, "notes_on_the_results": {"notes": ["The remaining notes are on the crystal's structure and ground state.", "The crystal's strongest bonds, judged by their lengths, formed layers before its relaxation, and now form a three-dimensional network."]}, "run_times": {"this_property": ["r²SCAN+rVV10 single point with electric field gradients (10 atoms, 5×5×5 k-mesh): 53 s on 4 vCPUs (Intel Xeon)."]}}